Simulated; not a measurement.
{"material": "amorphous SiO₂/largely crystalline HfO₂ with an oxide layer of 75% Ge and 25% Be", "family": "dipole layers between amorphous silica and largely crystalline hafnia", "design": {"dopant": "Ge", "codopant": "Be", "share": 25}, "added_cations_1e14_per_cm2": {"Be": 1.81, "Ge": 5.44}, "method": "Learned potentials made this structure. NEP89 quenched the two films, and PET-MAD relaxed them, and then, with every mass set to 25 u, melted the middle of the stack at 5000 K, held it at 3200 K for 4.5 ps, cooled it to 1400 K in 9 ps and then to 100 K, and relaxed it. r²SCAN at 500 eV (PAW, Γ point, dipole correction) then relaxed it for up to 12 steps, towards 0.12 eV/Å. Atoms tagged 0 stayed where the potentials put them, and those tagged 2 moved as one body. The undoped stacks' and crystalline oxides' values were calculated beforehand in the DFT code, with the same PAW files. A threshold shift is the vacuum step of a blank, which is the same stack with a layer of HfO₂, less this stack's.", "check_against_measurements": "This method missed its check: for six elements, differences between mean shifts were 0.32 V off, where 0.25 was allowed and predicting no change gives 0.44. That supports a large change's direction, and not its size. The other quantities are unchecked. No measured shift was compared for Be. No measured shift was compared for Ge.", "limits": "There is no silicon channel, gate metal or fixed charge, and the layer was put at the interface by hand. The potentials have no explicit long-range electrostatics. PET-MAD's energies favour large dipoles more than r²SCAN's do, so it probably exaggerates differences between layers. The slab's free faces can set its gap. The melt's height is fixed by an assumed volume for each oxide, which the added thickness mostly repeats.", "note": "This is one small glass. Its step scatters from glass to glass by 0.6 to 1.2 V, depending on the layer, so only the mean of many is a prediction. A state's shares are as the DFT code divides it among the atoms, and another division would give other shares.", "zero_of_the_shifts": "The blank only adds HfO₂ to HfO₂, which should shift nothing, yet its vacuum step lies 0.26 ± 0.05 V from that of the stack with no layer, for an unknown cause. So the zero of these shifts is unsure by about that much, and those from the blank were mostly more negative than the measured ones. This layer's mean shift is negative from the blank and positive from the stack with no layer, so the calculation doesn't show which way it moves a threshold.", "threshold_shift_of_all_cells_V": {"mean": -0.013, "standard_error": 0.083, "cells": 125, "mean_from_the_stack_with_no_layer": 0.26}, "r2SCAN": {"vacuum_step_hafnia_less_silica_eV": -1.693, "slab_gap_eV": 4.225, "highest_filled_state_shares": {"O": 0.94, "Si": 0.0, "Hf": 0.06, "Ge": 0.0, "Be": 0.0}, "lowest_empty_state_shares": {"O": 0.55, "Si": 0.01, "Hf": 0.23, "Ge": 0.22, "Be": 0.0}, "threshold_shift_V": -0.169, "largest_force_left_eV_per_angstrom": 0.061, "dopants": {"Be": {"effective_coordination_number": 3.39, "oxygen_bond_angstrom": 1.604, "share_of_its_oxygens_on_Si": 0.43, "share_of_its_oxygens_on_Hf": 0.71}, "Ge": {"effective_coordination_number": 4.1, "oxygen_bond_angstrom": 1.767, "share_of_its_oxygens_on_Si": 0.23, "share_of_its_oxygens_on_Hf": 0.68}}, "Si_O_Si_bridges": 43, "oxygens_on_one_Si": 10, "O_O_bonds": 0}, "structure_from_the_learned_potentials": {"cell_angstrom": [10.5, 10.5, 29.0], "elements": "O O O O Si O Si O O O O O Si O O Si Si Si O Si Si O O O Si O Si O O Si O O O Si O O O O O Si Si O O Si O O O O O Si Si O O O O O O Si Si O Si O O O Si Si O O Si O O Si O Hf Hf O O O O O O O O O O O O Hf O O Hf Hf O O O Hf Hf O O Hf O Hf Hf O Hf Hf Hf Hf O O Hf O Hf O O O O O O O O O O Hf O O O O Hf Hf Hf Hf O O O O Hf O Hf O O Hf O O O O Ge O O O O O Ge Be O O O O O Ge Be Ge O Ge O Ge", "tags": "0100111100100001010001101111000100100000111011001000101111110001101011012121122222111221122212221112111211211122221211112111212221121222222121111111111111111111111111", "positions_angstrom": [[7.958, 3.794, 7.846], [6.324, 8.657, 10.175], [5.118, 6.359, 5.546], [9.864, 5.05, 6.295], [2.973, 9.487, 9.827], [0.89, 3.211, 10.174], [3.022, 4.797, 12.39], [6.215, 10.384, 12.149], [9.252, 0.925, 7.997], [0.346, 1.408, 5.864], [4.279, 4.054, 11.734], [6.62, 9.999, 7.86], [1.799, 3.466, 8.808], [5.679, 4.941, 7.635], [5.818, 0.955, 5.687], [1.855, 7.349, 11.466], [1.825, 1.175, 6.542], [6.933, 9.015, 11.646], [1.164, 7.209, 6.753], [4.845, 2.131, 6.238], [5.746, 4.946, 6.002], [6.083, 3.821, 9.872], [5.115, 1.76, 10.822], [1.703, 10.051, 6.547], [0.612, 3.153, 11.78], [5.177, 0.594, 15.482], [8.057, 6.673, 12.22], [7.462, 5.201, 12.507], [5.318, 7.782, 7.876], [0.31, 5.913, 7.327], [3.46, 8.271, 6.201], [1.786, 3.784, 12.667], [8.858, 8.914, 9.026], [5.643, 9.071, 8.809], [3.067, 8.29, 10.913], [2.117, 8.838, 8.626], [7.311, 4.863, 5.537], [4.976, 3.59, 5.486], [1.847, 2.175, 7.83], [2.095, 8.552, 7.028], [9.521, 7.514, 9.665], [0.442, 7.672, 10.618], [7.594, 0.862, 10.093], [9.296, 1.217, 6.368], [9.324, 7.275, 13.032], [3.362, 3.497, 9.381], [4.357, 10.012, 9.127], [9.771, 6.56, 8.352], [8.475, 6.722, 10.61], [6.4, 3.652, 8.319], [5.002, 7.804, 6.276], [8.697, 2.614, 5.792], [2.373, 5.829, 11.293], [8.28, 0.032, 5.818], [10.181, 0.368, 10.212], [8.513, 9.334, 11.652], [3.557, 5.3, 13.801], [8.854, 0.068, 9.339], [6.588, 1.265, 11.355], [1.819, 7.536, 13.081], [6.719, 10.214, 6.223], [3.318, 1.574, 5.964], [5.481, 2.404, 7.748], [0.677, 1.574, 12.346], [0.739, 0.243, 11.367], [8.514, 4.124, 6.349], [2.19, 0.155, 10.652], [6.064, 8.851, 5.598], [4.632, 3.259, 10.398], [6.744, 7.646, 12.483], [1.253, 4.799, 8.059], [2.064, 7.942, 14.626], [6.204, 2.38, 21.691], [8.544, 9.592, 19.292], [7.668, 2.378, 23.083], [0.654, 8.678, 15.105], [4.923, 4.142, 19.776], [0.951, 5.881, 21.694], [0.951, 9.385, 21.69], [0.954, 2.384, 21.7], [8.926, 9.394, 21.493], [3.715, 7.634, 23.45], [1.832, 2.248, 17.976], [4.819, 0.613, 19.891], [1.858, 6.227, 18.519], [6.521, 4.126, 23.513], [3.678, 9.395, 21.494], [3.724, 9.515, 19.417], [4.527, 7.633, 19.728], [3.713, 4.132, 23.46], [5.091, 7.629, 21.984], [7.673, 5.878, 23.082], [3.119, 9.213, 14.701], [1.276, 7.633, 23.502], [8.929, 2.382, 21.501], [5.085, 0.631, 21.983], [6.015, 4.055, 17.924], [5.359, 3.788, 15.825], [10.006, 6.035, 17.983], [10.335, 0.634, 21.985], [7.622, 0.777, 19.654], [6.888, 7.752, 17.268], [3.642, 5.762, 19.378], [6.526, 7.629, 23.509], [3.33, 4.926, 15.706], [8.66, 2.391, 19.241], [7.673, 9.382, 23.079], [3.42, 2.263, 19.412], [9.542, 2.03, 14.765], [4.336, 5.366, 17.522], [2.423, 5.881, 23.079], [6.2, 9.38, 21.694], [2.422, 2.382, 23.088], [8.961, 4.133, 23.457], [4.676, 2.35, 17.815], [1.269, 0.631, 23.512], [9.776, 3.094, 17.442], [7.678, 9.527, 17.526], [3.368, 10.229, 17.435], [7.409, 2.571, 17.212], [8.96, 0.63, 23.458], [10.052, 7.667, 19.909], [7.51, 4.012, 19.467], [8.51, 5.854, 19.369], [6.518, 0.631, 23.508], [10.115, 0.593, 19.273], [3.711, 0.634, 23.456], [1.272, 4.135, 23.514], [10.338, 7.634, 21.981], [1.214, 0.207, 18.05], [0.124, 0.452, 14.393], [10.337, 4.13, 21.988], [1.818, 8.795, 18.836], [8.928, 5.884, 21.497], [8.965, 7.635, 23.45], [3.68, 5.879, 21.497], [2.422, 9.386, 23.078], [3.678, 2.386, 21.502], [5.085, 4.127, 21.988], [7.095, 5.752, 17.755], [6.202, 5.877, 21.698], [0.855, 4.318, 18.254], [7.564, 7.684, 19.298], [2.396, 4.076, 19.589], [5.164, 8.341, 16.508], [2.461, 6.787, 15.655], [0.61, 7.497, 18.51], [1.116, 0.897, 16.058], [9.684, 3.717, 12.201], [0.361, 9.718, 12.591], [10.048, 4.068, 19.85], [10.232, 8.873, 17.54], [8.692, 2.929, 16.011], [1.83, 2.465, 16.349], [9.03, 10.0, 15.0], [8.333, 7.362, 15.942], [8.069, 4.051, 14.798], [2.321, 0.566, 19.726], [1.556, 4.177, 16.351], [9.514, 8.583, 15.863], [9.616, 8.665, 12.457], [4.684, 2.173, 16.028], [7.255, 2.326, 12.412], [4.215, 9.686, 15.981], [3.111, 2.625, 15.43], [8.141, 3.712, 13.043]]}, "structure_after_r2SCAN": {"cell_angstrom": [10.5, 10.5, 29.0], "elements": "O O O O Si O Si O O O O O Si O O Si Si Si O Si Si O O O Si O Si O O Si O O O Si O O O O O Si Si O O Si O O O O O Si Si O O O O O O Si Si O Si O O O Si Si O O Si O O Si O Hf Hf O O O O O O O O O O O O Hf O O Hf Hf O O O Hf Hf O O Hf O Hf Hf O Hf Hf Hf Hf O O Hf O Hf O O O O O O O O O O Hf O O O O Hf Hf Hf Hf O O O O Hf O Hf O O Hf O O O O Ge O O O O O Ge Be O O O O O Ge Be Ge O Ge O Ge", "tags": "0100111100100001010001101111000100100000111011001000101111110001101011012121122222111221122212221112111211211122221211112111212221121222222121111111111111111111111111", "positions_angstrom": [[7.958, 3.794, 7.846], [6.319, 8.654, 10.173], [5.118, 6.359, 5.546], [9.864, 5.05, 6.295], [2.973, 9.504, 9.817], [0.869, 3.202, 10.143], [2.995, 4.806, 12.248], [6.202, 10.389, 12.132], [9.252, 0.925, 7.997], [0.346, 1.408, 5.864], [4.208, 3.912, 11.715], [6.62, 9.999, 7.86], [1.799, 3.466, 8.808], [5.679, 4.941, 7.635], [5.818, 0.955, 5.687], [1.827, 7.286, 11.333], [1.825, 1.175, 6.542], [6.922, 9.027, 11.642], [1.164, 7.209, 6.753], [4.845, 2.131, 6.238], [5.746, 4.946, 6.002], [6.064, 3.806, 9.87], [5.078, 1.693, 10.718], [1.703, 10.051, 6.547], [0.554, 3.168, 11.735], [4.95, 0.401, 15.154], [8.005, 6.67, 12.2], [7.409, 5.204, 12.444], [5.318, 7.782, 7.876], [0.31, 5.913, 7.327], [3.46, 8.271, 6.201], [1.688, 3.895, 12.602], [8.858, 8.914, 9.026], [5.643, 9.071, 8.809], [3.012, 8.326, 10.926], [2.117, 8.838, 8.626], [7.311, 4.863, 5.537], [4.976, 3.59, 5.486], [1.847, 2.175, 7.83], [2.095, 8.552, 7.028], [9.485, 7.506, 9.638], [0.407, 7.64, 10.546], [7.58, 0.847, 10.065], [9.296, 1.217, 6.368], [9.28, 7.272, 13.016], [3.36, 3.502, 9.336], [4.357, 10.012, 9.127], [9.771, 6.56, 8.352], [8.442, 6.735, 10.598], [6.4, 3.652, 8.319], [5.002, 7.804, 6.276], [8.697, 2.614, 5.792], [2.45, 5.812, 11.072], [8.28, 0.032, 5.818], [10.176, 0.376, 10.173], [8.507, 9.332, 11.626], [3.546, 5.372, 13.63], [8.84, 0.064, 9.321], [6.544, 1.247, 11.295], [1.616, 7.306, 12.924], [6.719, 10.214, 6.223], [3.318, 1.574, 5.964], [5.481, 2.404, 7.748], [0.644, 1.585, 12.287], [0.762, 0.268, 11.291], [8.514, 4.124, 6.349], [2.21, 0.218, 10.585], [6.064, 8.851, 5.598], [4.612, 3.203, 10.346], [6.722, 7.667, 12.488], [1.253, 4.799, 8.059], [1.855, 7.75, 14.451], [5.942, 2.153, 21.338], [8.303, 9.356, 18.94], [7.406, 2.15, 22.731], [0.479, 8.542, 14.908], [4.675, 3.933, 19.438], [0.688, 5.653, 21.341], [0.689, 9.157, 21.338], [0.691, 2.156, 21.348], [8.664, 9.166, 21.14], [3.453, 7.407, 23.097], [1.602, 2.05, 17.674], [4.563, 0.382, 19.529], [1.591, 6.016, 18.25], [6.259, 3.898, 23.16], [3.416, 9.167, 21.141], [3.469, 9.288, 19.056], [4.269, 7.407, 19.402], [3.451, 3.905, 23.108], [4.829, 7.401, 21.631], [7.411, 5.65, 22.73], [2.952, 8.972, 14.434], [1.014, 7.406, 23.15], [8.667, 2.154, 21.148], [4.823, 0.403, 21.63], [5.787, 3.849, 17.608], [5.188, 3.583, 15.486], [9.76, 5.811, 17.621], [10.073, 0.406, 21.633], [7.375, 0.535, 19.34], [6.631, 7.548, 16.963], [3.386, 5.547, 19.047], [6.264, 7.401, 23.156], [3.102, 4.742, 15.433], [8.395, 2.15, 18.943], [7.411, 9.154, 22.727], [3.178, 2.034, 19.064], [9.169, 1.883, 14.446], [4.102, 5.163, 17.19], [2.161, 5.653, 22.727], [5.938, 9.152, 21.341], [2.16, 2.154, 22.735], [8.699, 3.905, 23.104], [4.434, 2.168, 17.475], [1.007, 0.403, 23.159], [9.558, 2.833, 17.177], [7.367, 9.332, 17.218], [3.095, 10.124, 17.108], [7.165, 2.34, 16.935], [8.698, 0.402, 23.105], [9.82, 7.445, 19.559], [7.257, 3.789, 19.152], [8.275, 5.618, 19.018], [6.256, 0.403, 23.156], [9.867, 0.384, 18.973], [3.449, 0.406, 23.104], [1.01, 3.907, 23.162], [10.076, 7.406, 21.628], [0.953, 0.017, 17.734], [-0.146, 0.359, 14.164], [10.075, 3.902, 21.636], [1.568, 8.589, 18.429], [8.666, 5.656, 21.144], [8.703, 7.407, 23.097], [3.418, 5.651, 21.144], [2.16, 9.158, 22.725], [3.416, 2.158, 21.149], [4.823, 3.899, 21.635], [6.862, 5.534, 17.432], [5.94, 5.649, 21.345], [0.618, 4.108, 17.95], [7.33, 7.459, 18.963], [2.16, 3.861, 19.27], [4.85, 8.177, 16.372], [2.154, 6.577, 15.49], [0.348, 7.293, 18.132], [0.855, 0.795, 15.767], [9.603, 3.699, 12.106], [0.39, 9.672, 12.449], [9.791, 3.869, 19.518], [9.913, 8.662, 17.213], [8.453, 2.765, 15.783], [1.614, 2.309, 16.057], [8.804, 9.805, 14.694], [8.053, 7.17, 15.61], [7.994, 4.064, 14.703], [2.067, 0.336, 19.401], [1.306, 3.969, 16.046], [9.283, 8.337, 15.47], [9.641, 8.612, 12.336], [4.476, 1.991, 15.69], [7.149, 2.356, 12.318], [3.991, 9.526, 15.714], [2.895, 2.467, 15.129], [8.067, 3.696, 12.961]]}, "run_times": ["melt and quench of 2 cells with the learned potential PET-MAD, 64 runs (166 atoms): 2,776 to 7,722 s each on 4 vCPUs (AMD EPYC, Intel Xeon).", "r²SCAN relaxation, 128 runs (166 atoms): 108 to 814 s each on 16 vCPUs (AMD EPYC, Intel Xeon).", "HSE06 single point, 4 runs (166 atoms): 473 to 689 s each on 16 vCPUs (AMD EPYC)."]}